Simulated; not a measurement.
{"formula": "AgBF4", "space_group": "Pnma", "property": "effective masses", "method": {"name": "r²SCAN without spin–orbit coupling or phonons, as the bare bands' conductivity masses, averaged over each edge's carriers at 300 K", "program": "The DFT code and BoltzTraP2 26.3.1"}, "notes": ["A carrier's mass is the harmonic mean over directions.", "The distance to the next band is the least at one k-point, among the states within 0.1 eV of the edge.", "Values are capped at 50 mₑ. A heavier mass is only rough, and the interpolation's noise can make it far too light.", "The remaining notes are on the crystal's structure and ground state.", "r²SCAN puts Cu's and Ag's filled d levels too high, so such a compound's gap is typically 1 to 2 eV too narrow, and can close."], "caution": "Some of these results are doubtful; see the notes after them.", "structure": {"cell": {"a": 8.016, "b": 5.25, "c": 6.709}, "sites": [["Ag", "4c", 0.1792, 0.25, 0.1675], ["B", "4c", 0.0665, 0.25, 0.6847], ["F", "4c", 0.2008, 0.25, 0.5523], ["F", "4c", 0.4153, 0.25, 0.9164], ["F", "8d", 0.0767, 0.0321, 0.8076]], "relaxed_in": "r²SCAN", "starting_structure": "a measured one from the Crystallography Open Database"}, "values": {"electron_mass_mₑ": 0.63, "electron_masses_by_direction_mₑ": {"along b": 0.62, "along a": 0.62, "along c": 0.63}, "electron_density_of_states_mass_mₑ": 0.62, "effective_density_of_conduction_states_at_300_K_per_cm3": 1.2e+19, "conduction_bottom_at": "Γ", "distance_to_the_next_conduction_band_eV": 1.8, "hole_mass_mₑ": 14, "hole_masses_by_direction_mₑ": {"along a": 6.3, "along b": 19, "along c": "over 50"}, "hole_density_of_states_mass_mₑ": 18, "effective_density_of_valence_states_at_300_K_per_cm3": 2e+21, "valence_top_at": "Γ", "distance_to_the_next_valence_band_eV": 0.0}, "ground_state": {"method": "r²SCAN", "program": "dft", "energy_above_hull_meV_per_atom": 0, "magnetic_order": "none"}, "notes_on_the_results": {"notes": ["Holes, whose edge lies at Γ: 6.35 mₑ along a, 19.3 along b and 90 along c, with a harmonic mean of 13.6. Their density-of-states mass, with all bands and valleys, is 18.4 mₑ. At the edge's own wavevector, the next band lies 0.03 eV lower. Among the states within 0.1 eV of the edge, that vertical distance falls to zero."], "on_the_method": {"known_error": "We have no test on bands as narrow as its holes', whose masses depend strongly on the functional, and whose real carriers often hop as small polarons, while in our tests the electrons' masses of 12 semiconductors were 8% off HSE06's."}}, "run_times": {"this_property": ["r²SCAN single point with band energies, 5 runs (24 atoms, 36 k-points): from 11 s (bands at 45 k-points) to 41 s (bands at 320 k-points) on 16 vCPUs, summing to 2.1 min.", "BoltzTraP2, band interpolation and Boltzmann transport (24 atoms, 19 bands, 418 irreducible k-points): 7 s on 4 vCPUs (AMD EPYC).", "Together these used 34 vCPU-minutes."]}}